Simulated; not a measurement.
{"formula": "Sr2TeCl2", "space_group": "P-3m1", "property": "relaxed structure and formation energy", "method": {"name": "r²SCAN+rVV10", "program": "dft"}, "notes": ["A learned potential took the relaxation's first steps, and DFT finished it. No distortion of lower symmetry was looked for, except any that an order of spins or orbitals brings, so the crystal may be unstable against one.", "The values with spin–orbit coupling rest on a further run, with no atom moved. All the others leave it out.", "The hull is built from a list of measured and predicted phases of these elements, in the same method. Most of those were relaxed by a learned potential and then loosely by DFT, which in a few left the potential's cell as it was.", "Our list of phases has no other structure of this formula, so none was compared.", "The gap in r²SCAN+rVV10 is typically 20 to 30% too narrow, by our tests.", "With spin–orbit coupling a gap in r²SCAN+rVV10 is usually too narrow, so it needn't be nearer the real one than the gap without."], "values": {"formation_energy_eV_per_atom": -2.559, "energy_above_hull_meV_per_atom": 16, "cohesive_energy_eV_per_atom": 4.36, "band_gap_eV": 3.38, "gap_is_direct": false, "least_direct_gap_eV": 3.68, "density_g_per_cm3": 3.93, "volume_Å3_per_atom": 31.62, "magnetic_order": "none", "formation_energy_with_spin_orbit_eV_per_atom": -2.556, "band_gap_with_spin_orbit_eV": 3.15, "least_direct_gap_with_spin_orbit_eV": 3.45, "dimensions_of_bonding": 3, "is_polar": false, "nearest_neighbours_Å": {"Sr–Cl": 2.96, "Sr–Te": 3.36}, "neighbours": {"Sr": "4 Cl (3 at 2.96 and 1 at 3.08 Å) and 3 Te at 3.36 Å", "Te": "6 Sr at 3.36 Å", "Cl": "4 Sr (3 at 2.96 and 1 at 3.08 Å)"}, "lowest_mixture_of_other_formulas": [{"formula": "SrCl2", "space_group": "Pnma", "share_of_atoms": 0.6, "formation_energy_eV_per_atom": -2.932, "structure_is_by_analogy": true}, {"formula": "SrTe", "space_group": "Fm-3m", "share_of_atoms": 0.4, "formation_energy_eV_per_atom": -2.04, "structure_is_from": "the Materials Project"}], "energy_above_that_mixture_meV_per_atom": 16}, "structure": {"cell": {"a": 4.778, "c": 7.996}, "sites": [["Sr", "2d", "1/3", "2/3", 0.2406], ["Te", "1a", 0, 0, 0], ["Cl", "2d", "1/3", "2/3", 0.6258]], "relaxed_in": "r²SCAN+rVV10", "before_relaxation": {"source": "a calculated one from the Alexandria database", "space_group": "P-3m1", "cell": {"a": 4.822, "c": 8.137}, "sites": [["Sr", "2d", "1/3", "2/3", 0.2389], ["Te", "1a", 0, 0, 0], ["Cl", "2d", "1/3", "2/3", 0.6276]]}}, "notes_on_the_results": {"notes": ["Through its 3 Te and 4 Cl, Sr shares edges with 12 Sr, and corners with 3 Sr.", "The formation energy is relative to fcc Sr (ferromagnetic in r²SCAN+rVV10, unlike the real metal; the moments lower that metal by about 8 meV per Sr atom), trigonal Te and Cl₂ molecules.", "The SrCl₂ in the mixture lies 9 meV per atom below a measured form, which is in space group Fm-3m (COD 1541509).", "The relaxed crystal is itself among the listed phases, one from Alexandria.", "No moments survive from a start with parallel spins.", "The band gap is indirect, from Γ to M. The least direct gap lies at Γ."], "on_the_method": {"known_error": "On compounds with a large volume per atom in our tests, it missed measured formation enthalpies by 0.06 eV per atom and volumes by 1.7% on average. Its competing phases and elements may have used any of our builds. Put on one zero, their energies agreed within 0.13 meV per atom in nine of ten, but about one magnetic run in fifty ended in another state."}}, "run_times": {"relaxation_and_ground_state": ["The learned potential PET-MAD, first guess at the structure, which DFT may not use (5 atoms): 13 s on 4 vCPUs (Intel Xeon).", "r²SCAN+rVV10 single point, 3 runs (5 atoms): from 3 s (48 k-points) to 8 s (75 k-points, spin-polarised) on 4 vCPUs (Intel Xeon), summing to 18 s.", "r²SCAN+rVV10 relaxation (5 atoms, 75 k-points, 5 steps): 4 s on 4 vCPUs (Intel Xeon 6975P-C).", "r²SCAN+rVV10 single point with band energies, 2 runs (5 atoms, 75 k-points): 3 s (bands at 25 k-points) and 14 s (bands at 68 k-points) on 4 vCPUs (Intel Xeon).", "r²SCAN+rVV10+SOC single point with band energies, 2 runs (5 atoms, 48 k-points): 4 s (bands at 9 k-points) and 6 s (with a search for the band edges over many further k-points) on 4 vCPUs.", "Together these used 4.1 vCPU-minutes."]}}